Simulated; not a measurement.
{"formula": "LaCuO2", "space_group": "R-3m", "property": "relaxed structure and ground state", "method": {"name": "BLYP", "program": "dft", "in_general": "The crystal is relaxed with density functional theory in a plane-wave PAW code, using BLYP, a GGA functional, with spin. DFT starts from a learned potential's guess (PET-MAD or PET-OMat) where that lies near the starting structure, and from the starting structure too where the guess goes far. A few collinear magnetic orders are tried wherever a moment survives, and the relaxation keeps the starting symmetry unless such an order lowers it. All this is at 0 K, for perfectly ordered crystals, without zero-point energy, spin–orbit coupling, a Hubbard U or long-range dispersion forces."}, "values": {"volume_Å3_per_atom": 19.04, "density_g_per_cm3": 5.11, "formation_energy_eV_per_atom": -2.516, "band_gap_eV": 2.67, "least_direct_gap_eV": 2.69, "magnetic_order": "none"}, "structure": {"cell": {"a": 3.911, "c": 17.251}, "sites": [["La", "3a", 0, 0, 0], ["Cu", "3b", 0, 0, 0.5], ["O", "6c", 0, 0, 0.3938]], "relaxed_in": "BLYP", "starting_structure": "a measured one from the Crystallography Open Database", "before_relaxation": {"space_group": "R-3m", "cell": {"a": 3.83, "c": 17.1}, "sites": [["La", "3a", 0, 0, 0], ["Cu", "3b", 0, 0, 0.5], ["O", "6c", 0, 0, 0.392]]}}, "measured": ["Measured at an unlisted temperature: a = 3.830 Å and c = 17.100 Å (Haas and Kordes, Zeitschrift für Kristallographie 129, 259, 1969; COD 9008169). The relaxed volume is 5.2% larger. In the measured cell, the relaxed fractional coordinates put every atom within 0.04 Å of its measured place."], "notes_on_the_results": {"notes": ["Relaxed LaCuO₂: space group R-3m, 4 atoms in the primitive cell, 19.04 Å³ per atom, 5.11 g/cm³", "Neighbours: La has 6 O at 2.49 Å. Cu has 2 O at 1.83 Å (180° apart). O has 1 Cu at 1.83 Å and 3 La at 2.49 Å. The shortest La–Cu distance is 3.66 Å, La–La 3.91 Å and Cu–Cu 3.91 Å.", "Formation energy: −2.516 eV per atom, from double hcp La (space group P6_3/mmc), fcc Cu (space group Fm-3m) and O₂ molecules.", "Magnetism: no moments survive from a start with parallel spins.", "Band gap (BLYP): 2.67 eV, indirect, from the zone-boundary point k = (0, 0, 1.5) to the zone-boundary point k = (0.5, 0, 0.5). The least direct gap is 2.69 eV, at the zone-boundary point k = (0.5, 0, 0.5). Here k is in the reciprocal axes of the conventional cell."]}, "run_times": {"this_calculation": ["BLYP single point, 2 runs (4 atoms): 4 s (500 k-points) and 5 s (196 k-points, spin-polarised) on 4 vCPUs (AMD EPYC).", "BLYP relaxation (4 atoms, 196 k-points, 6 steps): 5 s on 4 vCPUs (AMD EPYC).", "BLYP single point with band energies, 2 runs (4 atoms, 196 k-points): 3 s (bands at 8 k-points) and 4 s (bands at 100 k-points) on 4 vCPUs (AMD EPYC).", "Together these used 84 vCPU-seconds."]}}